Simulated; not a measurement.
{"material": "amorphous Dy₂Hf₂O₇ on GaN", "family": "amorphous insulators on GaN and silicon carbide", "design": {"channel": "GaN", "host": "Hf", "guest": "Dy", "share": 0.5, "nitrogen": 0}, "what": "one periodic stack of amorphous Dy₂Hf₂O₇ and GaN(0001), with two interfaces", "formula": "Dy18Ga120Hf18H18N120O72", "method": "Quenched from the melt with the learned potential PET-MAD, and partly relaxed in r²SCAN (our DFT code) with the channel's inner planes held. The barriers use this stack's line-up, HSE06 edges for the channel, and dielectric-dependent PBE0 edges for the vibrating glass. The channel is two mirrored halves, whose backs are capped with hydrogen and face each other across a gap.", "check_against_measurements": {"summary": "Barriers for holes were compared with 18 photoemission values from three groups, mostly of simple oxides on GaN. A change of insulator within one group's values was 0.63 eV off, against 1.03 eV for predicting no change, but among the metal oxides alone it was hardly better than predicting no change. Barriers for electrons failed the same check (1.6 eV off, no better than no change), and oxynitrides, the interface's own dipole and the other properties are unchecked.", "properties": {"barrier for holes": {"bar": "missed, with an error in a change of 0.63 eV, where 0.5 was allowed and predicting no change gives 1.03", "least_change_taken_as_resolved": "0.65 eV"}}, "failed": {"barrier for electrons": "an error in a change of 1.63 eV, against a bar of 0.50 and 1.60 for predicting no change"}}, "known_limit": "Against 12 measured cases on GaN and SiC, ten of this method's conduction edges were within about 0.8 eV, as often high as low. MgO's was about 3 eV too low, and that of an oxide of Al and Ti 1.5 eV too high. So a change in the barrier for electrons between insulators was no better than predicting none. Where our DFT code holds a lanthanide's 4f shell in the core, it uses pslibrary's PAW files with an added f projector. That projector was set by agreement with VASP, so a repeat in VASP isn't wholly independent.", "caveats": ["The learned potential treated Dy as Y. DFT has Dy with its 4f shell in the core, so the edges leave out any 4f levels.", "By our own rule, a cell is partly crystallised if its cations' strongest Bragg peak is over half a perfect crystal's. Glassy ones have 0.15 to 0.4 of it, and some lie between.", "The hybrid's gaps of these glasses can miss those of real films by about 2 eV either way. Silica's is 9.9 eV against a measured 8.9 (Afanas'ev and Stesmans, 2000), and MgO's barriers on GaN are 2.3 eV for holes and 0.1 for electrons, against a measured 1.2 and 2.8 (Supardan and colleagues, 2019)."], "against_photoemission": "This very pair wasn't compared. In the check's HfO₂ on GaN, the barrier for holes is 0.31 eV above the median of 2 series of measurements (whose values span 1.3 eV). This design may miss by another amount.", "quench_ps": 13.8, "partly_crystallised": false, "strongest_bragg_peak_of_the_cations": 0.291, "barriers_ev": {"electrons": 2.015, "holes": 0.903}, "r2scan_gap_at_one_k_point_ev": 2.074, "largest_force_left_ev_angstrom": 0.07, "structure_from_learned_potential": {"lattice_angstrom": [[9.567, 5.524, 0.0], [-9.567, 5.524, 0.0], [0.0, 0.0, 45.052]], "sites_fractional": [["Ga", 0.9999, 0.5021, 0.6221], ["Ga", 0.1658, 0.834, 0.6222], ["Ga", 0.9984, 0.9994, 0.6233], ["Ga", 0.1641, 0.3328, 0.6233], ["Ga", 0.3333, 0.6673, 0.6224], ["Ga", 0.328, 0.1642, 0.6229], ["Ga", 0.4971, 0.5012, 0.6233], ["Ga", 0.6652, 0.8356, 0.6237], ["Ga", 0.4991, 0.0039, 0.6221], ["Ga", 0.6668, 0.3368, 0.6216], ["Ga", 0.8334, 0.6683, 0.6242], ["Ga", 0.8318, 0.1711, 0.6232], ["N", 0.1678, 0.6682, 0.6086], ["N", 0.3315, 0.0005, 0.6081], ["N", 0.1633, 0.1665, 0.6086], ["N", 0.3317, 0.5004, 0.6085], ["N", 0.4997, 0.8348, 0.6088], ["N", 0.4962, 0.3337, 0.6094], ["N", 0.6648, 0.6683, 0.6094], ["N", 0.8316, 0.0019, 0.6099], ["N", 0.6659, 0.169, 0.6081], ["N", 0.8337, 0.5039, 0.6082], ["N", 0.9983, 0.8335, 0.6086], ["N", 0.9993, 0.3349, 0.6085], ["Ga", 0.167, 0.667, 0.5651], ["Ga", 0.3331, 0.0, 0.565], ["Ga", 0.1662, 0.1667, 0.5653], ["Ga", 0.3332, 0.4999, 0.5653], ["Ga", 0.5002, 0.8334, 0.5653], ["Ga", 0.4992, 0.3334, 0.5655], ["Ga", 0.6666, 0.6669, 0.5657], ["Ga", 0.8331, 0.0002, 0.5658], ["Ga", 0.6669, 0.1669, 0.565], ["Ga", 0.8336, 0.5011, 0.5651], ["Ga", 0.9994, 0.8331, 0.5654], ["Ga", 0.0001, 0.3335, 0.5653], ["N", 0.0, 0.5, 0.5509], ["N", 0.1667, 0.8333, 0.5509], ["N", 0.0, 0.0, 0.5509], ["N", 0.1667, 0.3333, 0.5509], ["N", 0.3333, 0.6667, 0.5509], ["N", 0.3333, 0.1667, 0.5509], ["N", 0.5, 0.5, 0.5509], ["N", 0.6667, 0.8333, 0.5509], ["N", 0.5, 0.0, 0.5509], ["N", 0.6667, 0.3333, 0.5509], ["N", 0.8333, 0.6667, 0.5509], ["N", 0.8333, 0.1667, 0.5509], ["Ga", 0.0, 0.5, 0.5075], ["Ga", 0.1667, 0.8333, 0.5075], ["Ga", 0.0, 0.0, 0.5075], ["Ga", 0.1667, 0.3333, 0.5075], ["Ga", 0.3333, 0.6667, 0.5075], ["Ga", 0.3333, 0.1667, 0.5075], ["Ga", 0.5, 0.5, 0.5075], ["Ga", 0.6667, 0.8333, 0.5075], ["Ga", 0.5, 0.0, 0.5075], ["Ga", 0.6667, 0.3333, 0.5075], ["Ga", 0.8333, 0.6667, 0.5075], ["Ga", 0.8333, 0.1667, 0.5075], ["N", 0.1667, 0.6667, 0.4933], ["N", 0.3333, 1.0, 0.4933], ["N", 0.1667, 0.1667, 0.4933], ["N", 0.3333, 0.5, 0.4933], ["N", 0.5, 0.8333, 0.4933], ["N", 0.5, 0.3333, 0.4933], ["N", 0.6667, 0.6667, 0.4933], ["N", 0.8333, 1.0, 0.4933], ["N", 0.6667, 0.1667, 0.4933], ["N", 0.8333, 0.5, 0.4933], ["N", 0.0, 0.8333, 0.4933], ["N", 1.0, 0.3333, 0.4933], ["Ga", 0.1667, 0.6667, 0.4498], ["Ga", 0.3333, 1.0, 0.4498], ["Ga", 0.1667, 0.1667, 0.4498], ["Ga", 0.3333, 0.5, 0.4498], ["Ga", 0.5, 0.8333, 0.4498], ["Ga", 0.5, 0.3333, 0.4498], ["Ga", 0.6667, 0.6667, 0.4498], ["Ga", 0.8333, 1.0, 0.4498], ["Ga", 0.6667, 0.1667, 0.4498], ["Ga", 0.8333, 0.5, 0.4498], ["Ga", 0.0, 0.8333, 0.4498], ["Ga", 1.0, 0.3333, 0.4498], ["N", 0.0, 0.5, 0.4356], ["N", 0.1667, 0.8333, 0.4356], ["N", 0.0, 0.0, 0.4356], ["N", 0.1667, 0.3333, 0.4356], ["N", 0.3333, 0.6667, 0.4356], ["N", 0.3333, 0.1667, 0.4356], ["N", 0.5, 0.5, 0.4356], ["N", 0.6667, 0.8333, 0.4356], ["N", 0.5, 0.0, 0.4356], ["N", 0.6667, 0.3333, 0.4356], ["N", 0.8333, 0.6667, 0.4356], ["N", 0.8333, 0.1667, 0.4356], ["Ga", 0.0, 0.5, 0.3922], ["Ga", 0.1667, 0.8333, 0.3922], ["Ga", 0.0, 0.0, 0.3922], ["Ga", 0.1667, 0.3333, 0.3922], ["Ga", 0.3333, 0.6667, 0.3922], ["Ga", 0.3333, 0.1667, 0.3922], ["Ga", 0.5, 0.5, 0.3922], ["Ga", 0.6667, 0.8333, 0.3922], ["Ga", 0.5, 0.0, 0.3922], ["Ga", 0.6667, 0.3333, 0.3922], ["Ga", 0.8333, 0.6667, 0.3922], ["Ga", 0.8333, 0.1667, 0.3922], ["N", 0.1667, 0.6667, 0.378], ["N", 0.3333, 1.0, 0.378], ["N", 0.1667, 0.1667, 0.378], ["N", 0.3333, 0.5, 0.378], ["N", 0.5, 0.8333, 0.378], ["N", 0.5, 0.3333, 0.378], ["N", 0.6667, 0.6667, 0.378], ["N", 0.8333, 1.0, 0.378], ["N", 0.6667, 0.1667, 0.378], ["N", 0.8333, 0.5, 0.378], ["N", 0.0, 0.8333, 0.378], ["N", 1.0, 0.3333, 0.378], ["H", 0.3333, 1.0, 0.3553], ["H", 0.1667, 0.1667, 0.3553], ["H", 0.3333, 0.5, 0.3553], ["H", 0.5, 0.8333, 0.3553], ["H", 0.6667, 0.6667, 0.3553], ["H", 0.6667, 0.1667, 0.3553], ["H", 0.8333, 0.5, 0.3553], ["H", 0.0, 0.8333, 0.3553], ["H", 1.0, 0.3333, 0.3553], ["Ga", 0.0009, 0.5043, 0.9987], ["Ga", 0.1691, 0.8389, 0.9997], ["Ga", 0.0015, 0.999, 0.0092], ["Ga", 0.1629, 0.329, 0.9993], ["Ga", 0.3342, 0.6675, 0.9988], ["Ga", 0.3409, 0.1732, 0.0006], ["Ga", 0.5061, 0.5046, 0.9992], ["Ga", 0.6618, 0.8339, 0.0003], ["Ga", 0.4948, 0.0003, 0.9986], ["Ga", 0.6723, 0.3338, 0.0009], ["Ga", 0.8347, 0.6745, 0.0004], ["Ga", 0.8329, 0.1655, 0.9991], ["N", 0.1671, 0.6695, 0.013], ["N", 0.3326, 0.0034, 0.015], ["N", 0.1694, 0.1673, 0.0149], ["N", 0.3328, 0.4973, 0.013], ["N", 0.4971, 0.8353, 0.0144], ["N", 0.507, 0.3391, 0.0145], ["N", 0.6675, 0.6708, 0.0148], ["N", 0.8336, 0.0003, 0.0143], ["N", 0.6659, 0.1626, 0.014], ["N", 0.8365, 0.5067, 0.0138], ["N", 0.0029, 0.8339, 0.0162], ["N", 0.999, 0.3357, 0.0133], ["Ga", 0.1669, 0.6668, 0.0569], ["Ga", 0.3336, 0.0003, 0.0577], ["Ga", 0.1694, 0.169, 0.0587], ["Ga", 0.3339, 0.5002, 0.0568], ["Ga", 0.499, 0.8336, 0.0574], ["Ga", 0.5015, 0.3348, 0.0576], ["Ga", 0.6664, 0.6668, 0.0577], ["Ga", 0.831, 0.0, 0.0585], ["Ga", 0.6658, 0.1654, 0.0573], ["Ga", 0.8341, 0.5009, 0.0573], ["Ga", 0.0005, 0.8312, 0.0592], ["Ga", 1.0, 0.3341, 0.0571], ["N", 0.0, 0.5, 0.0719], ["N", 0.1667, 0.8333, 0.0719], ["N", 0.0, 0.0, 0.0719], ["N", 0.1667, 0.3333, 0.0719], ["N", 0.3333, 0.6667, 0.0719], ["N", 0.3333, 0.1667, 0.0719], ["N", 0.5, 0.5, 0.0719], ["N", 0.6667, 0.8333, 0.0719], ["N", 0.5, 0.0, 0.0719], ["N", 0.6667, 0.3333, 0.0719], ["N", 0.8333, 0.6667, 0.0719], ["N", 0.8333, 0.1667, 0.0719], ["Ga", 0.0, 0.5, 0.1153], ["Ga", 0.1667, 0.8333, 0.1153], ["Ga", 0.0, 0.0, 0.1153], ["Ga", 0.1667, 0.3333, 0.1153], ["Ga", 0.3333, 0.6667, 0.1153], ["Ga", 0.3333, 0.1667, 0.1153], ["Ga", 0.5, 0.5, 0.1153], ["Ga", 0.6667, 0.8333, 0.1153], ["Ga", 0.5, 0.0, 0.1153], ["Ga", 0.6667, 0.3333, 0.1153], ["Ga", 0.8333, 0.6667, 0.1153], ["Ga", 0.8333, 0.1667, 0.1153], ["N", 0.1667, 0.6667, 0.1295], ["N", 0.3333, 1.0, 0.1295], ["N", 0.1667, 0.1667, 0.1295], ["N", 0.3333, 0.5, 0.1295], ["N", 0.5, 0.8333, 0.1295], ["N", 0.5, 0.3333, 0.1295], ["N", 0.6667, 0.6667, 0.1295], ["N", 0.8333, 1.0, 0.1295], ["N", 0.6667, 0.1667, 0.1295], ["N", 0.8333, 0.5, 0.1295], ["N", 0.0, 0.8333, 0.1295], ["N", 1.0, 0.3333, 0.1295], ["Ga", 0.1667, 0.6667, 0.1729], ["Ga", 0.3333, 1.0, 0.1729], ["Ga", 0.1667, 0.1667, 0.1729], ["Ga", 0.3333, 0.5, 0.1729], ["Ga", 0.5, 0.8333, 0.1729], ["Ga", 0.5, 0.3333, 0.1729], ["Ga", 0.6667, 0.6667, 0.1729], ["Ga", 0.8333, 1.0, 0.1729], ["Ga", 0.6667, 0.1667, 0.1729], ["Ga", 0.8333, 0.5, 0.1729], ["Ga", 0.0, 0.8333, 0.1729], ["Ga", 1.0, 0.3333, 0.1729], ["N", 0.0, 0.5, 0.1872], ["N", 0.1667, 0.8333, 0.1872], ["N", 0.0, 0.0, 0.1872], ["N", 0.1667, 0.3333, 0.1872], ["N", 0.3333, 0.6667, 0.1872], ["N", 0.3333, 0.1667, 0.1872], ["N", 0.5, 0.5, 0.1872], ["N", 0.6667, 0.8333, 0.1872], ["N", 0.5, 0.0, 0.1872], ["N", 0.6667, 0.3333, 0.1872], ["N", 0.8333, 0.6667, 0.1872], ["N", 0.8333, 0.1667, 0.1872], ["Ga", 0.0, 0.5, 0.2306], ["Ga", 0.1667, 0.8333, 0.2306], ["Ga", 0.0, 0.0, 0.2306], ["Ga", 0.1667, 0.3333, 0.2306], ["Ga", 0.3333, 0.6667, 0.2306], ["Ga", 0.3333, 0.1667, 0.2306], ["Ga", 0.5, 0.5, 0.2306], ["Ga", 0.6667, 0.8333, 0.2306], ["Ga", 0.5, 0.0, 0.2306], ["Ga", 0.6667, 0.3333, 0.2306], ["Ga", 0.8333, 0.6667, 0.2306], ["Ga", 0.8333, 0.1667, 0.2306], ["N", 0.1667, 0.6667, 0.2448], ["N", 0.3333, 1.0, 0.2448], ["N", 0.1667, 0.1667, 0.2448], ["N", 0.3333, 0.5, 0.2448], ["N", 0.5, 0.8333, 0.2448], ["N", 0.5, 0.3333, 0.2448], ["N", 0.6667, 0.6667, 0.2448], ["N", 0.8333, 1.0, 0.2448], ["N", 0.6667, 0.1667, 0.2448], ["N", 0.8333, 0.5, 0.2448], ["N", 0.0, 0.8333, 0.2448], ["N", 1.0, 0.3333, 0.2448], ["H", 0.3333, 1.0, 0.2674], ["H", 0.1667, 0.1667, 0.2674], ["H", 0.3333, 0.5, 0.2674], ["H", 0.5, 0.8333, 0.2674], ["H", 0.6667, 0.6667, 0.2674], ["H", 0.6667, 0.1667, 0.2674], ["H", 0.8333, 0.5, 0.2674], ["H", 0.0, 0.8333, 0.2674], ["H", 1.0, 0.3333, 0.2674], ["O", 0.7012, 0.3272, 0.9609], ["O", 0.5633, 0.7295, 0.9053], ["O", 0.8371, 0.5431, 0.8316], ["Dy", 0.0424, 0.4471, 0.752], ["Hf", 0.6273, 0.8374, 0.7523], ["Hf", 0.3083, 0.4865, 0.6901], ["O", 0.194, 0.6383, 0.8434], ["O", 0.6549, 0.2628, 0.7165], ["Dy", 0.3187, 0.4719, 0.9362], ["Dy", 0.0761, 0.4549, 0.872], ["Hf", 0.8271, 0.3468, 0.6883], ["O", 0.7474, 0.0079, 0.7765], ["O", 0.334, 0.6561, 0.9585], ["O", 0.3781, 0.5164, 0.8267], ["O", 0.895, 0.2493, 0.721], ["O", 0.7367, 0.3211, 0.9012], ["O", 0.1787, 0.0803, 0.9106], ["O", 0.3398, 0.669, 0.6648], ["O", 0.8456, 0.9144, 0.9095], ["Hf", 0.2179, 0.1693, 0.7496], ["Dy", 0.7058, 0.9153, 0.8668], ["O", 0.6761, 0.5179, 0.7712], ["O", 0.8163, 0.6749, 0.6646], ["Dy", 0.7131, 0.1642, 0.7493], ["Dy", 0.0423, 0.6675, 0.8126], ["Dy", 0.8769, 0.6657, 0.7436], ["O", 0.838, 0.1898, 0.6643], ["O", 0.5264, 0.5176, 0.958], ["O", 0.4509, 0.8295, 0.7673], ["O", 0.6491, 0.8369, 0.9601], ["O", 0.4167, 0.051, 0.8529], ["O", 0.4613, 0.152, 0.9074], ["Hf", 0.281, 0.847, 0.8565], ["Hf", 0.5082, 0.5047, 0.7508], ["Dy", 0.4934, 0.2875, 0.6935], ["O", 0.5547, 0.6696, 0.7812], ["O", 0.9298, 0.523, 0.7167], ["O", 0.3182, 0.0957, 0.722], ["Hf", 0.1554, 0.9911, 0.6895], ["Dy", 0.0077, 0.1222, 0.9266], ["O", 0.4499, 0.9825, 0.959], ["O", 0.1517, 0.8568, 0.9592], ["O", 0.2787, 0.8521, 0.9032], ["O", 0.1549, 0.8286, 0.6634], ["O", 0.6339, 0.5102, 0.7159], ["Hf", 0.1177, 0.669, 0.6936], ["O", 0.3159, 0.8129, 0.712], ["O", 0.6103, 0.0041, 0.8959], ["O", 0.9783, 0.2819, 0.9065], ["Hf", 0.3744, 0.6973, 0.8053], ["O", 0.9879, 0.5063, 0.9563], ["O", 0.7351, 0.1301, 0.8433], ["O", 0.3555, 0.3443, 0.7755], ["O", 0.6816, 0.6398, 0.8589], ["Hf", 0.7611, 0.5092, 0.8724], ["O", 0.1771, 0.5285, 0.7127], ["Dy", 0.8781, 0.0568, 0.6955], ["O", 0.6557, 0.8351, 0.6666], ["O", 0.0764, 0.8116, 0.7175], ["O", 0.1143, 0.855, 0.8451], ["Hf", 0.7172, 0.7421, 0.9319], ["Hf", 0.3011, 0.0208, 0.9335], ["O", 0.8586, 0.7303, 0.9612], ["O", 0.216, 0.516, 0.785], ["Dy", 0.5606, 0.3582, 0.9311], ["O", 0.9637, 0.5614, 0.8897], ["O", 0.6735, 0.3428, 0.6623], ["O", 0.3478, 0.3627, 0.7194], ["Hf", 0.8566, 0.3218, 0.935], ["Hf", 0.2185, 0.3472, 0.8085], ["O", 0.4943, 0.7882, 0.8435], ["O", 0.1776, 0.3453, 0.6637], ["O", 0.9216, 0.7737, 0.7918], ["O", 0.2832, 0.8216, 0.8059], ["Dy", 0.0644, 0.9884, 0.8142], ["O", 0.0688, 0.1766, 0.783], ["O", 0.4114, 0.3932, 0.9006], ["O", 0.8722, 0.9841, 0.8316], ["O", 0.0429, 0.3169, 0.8321], ["O", 0.1514, 0.2935, 0.9592], ["O", 0.0686, 0.082, 0.7185], ["O", 0.0008, 0.9969, 0.6645], ["Dy", 0.4558, 0.5767, 0.8702], ["O", 0.4974, 0.9973, 0.6627], ["O", 0.3142, 0.1436, 0.6638], ["O", 0.3678, 0.1914, 0.9604], ["Dy", 0.7188, 0.6425, 0.8108], ["O", 0.6438, 0.9705, 0.7182], ["Hf", 0.8744, 0.1548, 0.8108], ["Dy", 0.2615, 0.8674, 0.7562], ["Dy", 0.9958, 0.6821, 0.9303], ["O", 0.8487, 0.1633, 0.9583], ["O", 0.2671, 0.5397, 0.8958], ["Dy", 0.3428, 0.2031, 0.8724], ["O", 0.492, 0.5099, 0.6655], ["O", 0.9954, 0.5105, 0.6632], ["O", 0.2016, 0.0172, 0.7756], ["O", 0.7462, 0.5794, 0.9146], ["O", 0.0644, 0.6529, 0.7652], ["O", 0.7736, 0.8005, 0.7258], ["O", 0.5822, 0.3347, 0.8619], ["Dy", 0.4647, 0.8382, 0.9286], ["Hf", 0.6064, 0.1566, 0.8725], ["O", 0.8646, 0.2963, 0.7822], ["Hf", 0.4831, 0.8534, 0.6879], ["Hf", 0.669, 0.6709, 0.6885], ["O", 0.494, 0.6576, 0.719], ["O", 0.2191, 0.1979, 0.8352]]}, "structure_after_r2scan": {"lattice_angstrom": [[9.567, 5.524, 0.0], [-9.567, 5.524, 0.0], [0.0, 0.0, 45.052]], "sites_fractional": [["Ga", 0.9996, 0.5008, 0.6222], ["Ga", 0.1658, 0.8327, 0.6223], ["Ga", 0.9986, 0.9983, 0.6233], ["Ga", 0.1645, 0.3319, 0.623], ["Ga", 0.3335, 0.6658, 0.6225], ["Ga", 0.3282, 0.163, 0.6229], ["Ga", 0.4973, 0.5002, 0.6233], ["Ga", 0.665, 0.8339, 0.6239], ["Ga", 0.499, 0.0021, 0.6221], ["Ga", 0.6668, 0.3352, 0.6218], ["Ga", 0.8331, 0.6672, 0.6239], ["Ga", 0.8321, 0.1695, 0.6232], ["N", 0.1678, 0.6668, 0.6087], ["N", 0.3316, 0.9992, 0.6081], ["N", 0.1636, 0.1654, 0.6085], ["N", 0.3321, 0.4996, 0.6084], ["N", 0.4998, 0.8334, 0.6087], ["N", 0.4965, 0.3327, 0.6094], ["N", 0.6647, 0.6673, 0.6092], ["N", 0.8316, 0.0005, 0.6098], ["N", 0.666, 0.1676, 0.6081], ["N", 0.8336, 0.5025, 0.6082], ["N", 0.9986, 0.8326, 0.6085], ["N", 0.9992, 0.3339, 0.6085], ["Ga", 0.167, 0.6668, 0.5653], ["Ga", 0.3331, 0.9999, 0.5651], ["Ga", 0.1662, 0.1665, 0.5654], ["Ga", 0.3332, 0.4999, 0.5653], ["Ga", 0.5002, 0.8333, 0.5654], ["Ga", 0.4993, 0.3333, 0.5656], ["Ga", 0.6666, 0.6669, 0.5658], ["Ga", 0.8331, 0.0001, 0.5659], ["Ga", 0.6668, 0.1667, 0.5651], ["Ga", 0.8336, 0.5009, 0.5652], ["Ga", 0.9995, 0.8331, 0.5654], ["Ga", 0.0001, 0.3334, 0.5654], ["N", 0.0, 0.5, 0.5509], ["N", 0.1667, 0.8333, 0.5509], ["N", 0.0, 0.0, 0.5509], ["N", 0.1667, 0.3333, 0.5509], ["N", 0.3333, 0.6667, 0.5509], ["N", 0.3333, 0.1667, 0.5509], ["N", 0.5, 0.5, 0.5509], ["N", 0.6667, 0.8333, 0.5509], ["N", 0.5, 0.0, 0.5509], ["N", 0.6667, 0.3333, 0.5509], ["N", 0.8333, 0.6667, 0.5509], ["N", 0.8333, 0.1667, 0.5509], ["Ga", 0.0, 0.5, 0.5075], ["Ga", 0.1667, 0.8333, 0.5075], ["Ga", 0.0, 0.0, 0.5075], ["Ga", 0.1667, 0.3333, 0.5075], ["Ga", 0.3333, 0.6667, 0.5075], ["Ga", 0.3333, 0.1667, 0.5075], ["Ga", 0.5, 0.5, 0.5075], ["Ga", 0.6667, 0.8333, 0.5075], ["Ga", 0.5, 0.0, 0.5075], ["Ga", 0.6667, 0.3333, 0.5075], ["Ga", 0.8333, 0.6667, 0.5075], ["Ga", 0.8333, 0.1667, 0.5075], ["N", 0.1667, 0.6667, 0.4933], ["N", 0.3333, 1.0, 0.4933], ["N", 0.1667, 0.1667, 0.4933], ["N", 0.3333, 0.5, 0.4933], ["N", 0.5, 0.8333, 0.4933], ["N", 0.5, 0.3333, 0.4933], ["N", 0.6667, 0.6667, 0.4933], ["N", 0.8333, 1.0, 0.4933], ["N", 0.6667, 0.1667, 0.4933], ["N", 0.8333, 0.5, 0.4933], ["N", 0.0, 0.8333, 0.4933], ["N", 1.0, 0.3333, 0.4933], ["Ga", 0.1667, 0.6667, 0.4498], ["Ga", 0.3333, 1.0, 0.4498], ["Ga", 0.1667, 0.1667, 0.4498], ["Ga", 0.3333, 0.5, 0.4498], ["Ga", 0.5, 0.8333, 0.4498], ["Ga", 0.5, 0.3333, 0.4498], ["Ga", 0.6667, 0.6667, 0.4498], ["Ga", 0.8333, 1.0, 0.4498], ["Ga", 0.6667, 0.1667, 0.4498], ["Ga", 0.8333, 0.5, 0.4498], ["Ga", 0.0, 0.8333, 0.4498], ["Ga", 1.0, 0.3333, 0.4498], ["N", 0.0, 0.5, 0.4356], ["N", 0.1667, 0.8333, 0.4356], ["N", 0.0, 0.0, 0.4356], ["N", 0.1667, 0.3333, 0.4356], ["N", 0.3333, 0.6667, 0.4356], ["N", 0.3333, 0.1667, 0.4356], ["N", 0.5, 0.5, 0.4356], ["N", 0.6667, 0.8333, 0.4356], ["N", 0.5, 0.0, 0.4356], ["N", 0.6667, 0.3333, 0.4356], ["N", 0.8333, 0.6667, 0.4356], ["N", 0.8333, 0.1667, 0.4356], ["Ga", 0.0, 0.5, 0.3922], ["Ga", 0.1667, 0.8333, 0.3922], ["Ga", 0.0, 0.0, 0.3922], ["Ga", 0.1667, 0.3333, 0.3922], ["Ga", 0.3333, 0.6667, 0.3922], ["Ga", 0.3333, 0.1667, 0.3922], ["Ga", 0.5, 0.5, 0.3922], ["Ga", 0.6667, 0.8333, 0.3922], ["Ga", 0.5, 0.0, 0.3922], ["Ga", 0.6667, 0.3333, 0.3922], ["Ga", 0.8333, 0.6667, 0.3922], ["Ga", 0.8333, 0.1667, 0.3922], ["N", 0.1667, 0.6667, 0.378], ["N", 0.3333, 1.0, 0.378], ["N", 0.1667, 0.1667, 0.378], ["N", 0.3333, 0.5, 0.378], ["N", 0.5, 0.8333, 0.378], ["N", 0.5, 0.3333, 0.378], ["N", 0.6667, 0.6667, 0.378], ["N", 0.8333, 1.0, 0.378], ["N", 0.6667, 0.1667, 0.378], ["N", 0.8333, 0.5, 0.378], ["N", 0.0, 0.8333, 0.378], ["N", 1.0, 0.3333, 0.378], ["H", 0.3333, 1.0, 0.3553], ["H", 0.1667, 0.1667, 0.3553], ["H", 0.3333, 0.5, 0.3553], ["H", 0.5, 0.8333, 0.3553], ["H", 0.6667, 0.6667, 0.3553], ["H", 0.6667, 0.1667, 0.3553], ["H", 0.8333, 0.5, 0.3553], ["H", 0.0, 0.8333, 0.3553], ["H", 1.0, 0.3333, 0.3553], ["Ga", 0.001, 0.5029, 0.9985], ["Ga", 0.1691, 0.8377, 0.9993], ["Ga", 0.0016, 0.9977, 0.0087], ["Ga", 0.163, 0.3274, 0.999], ["Ga", 0.3341, 0.6657, 0.9982], ["Ga", 0.3412, 0.1718, 0.9999], ["Ga", 0.5062, 0.5033, 0.9987], ["Ga", 0.6616, 0.8325, 1.0], ["Ga", 0.4946, 0.9983, 0.9983], ["Ga", 0.6723, 0.332, 0.0004], ["Ga", 0.8343, 0.6729, 0.0004], ["Ga", 0.8327, 0.1639, 0.999], ["N", 0.1674, 0.6683, 0.0127], ["N", 0.3326, 0.0022, 0.0147], ["N", 0.17, 0.1661, 0.0147], ["N", 0.333, 0.496, 0.0128], ["N", 0.4967, 0.8334, 0.0142], ["N", 0.5073, 0.3379, 0.0141], ["N", 0.6672, 0.6695, 0.0147], ["N", 0.8335, 0.999, 0.0142], ["N", 0.6658, 0.1612, 0.0138], ["N", 0.8364, 0.505, 0.0137], ["N", 0.0031, 0.8326, 0.0161], ["N", 0.9992, 0.3345, 0.0132], ["Ga", 0.167, 0.6667, 0.0566], ["Ga", 0.3335, 0.0002, 0.0574], ["Ga", 0.1695, 0.1689, 0.0585], ["Ga", 0.3339, 0.5, 0.0566], ["Ga", 0.4987, 0.8335, 0.0571], ["Ga", 0.5015, 0.3347, 0.0573], ["Ga", 0.6663, 0.6666, 0.0575], ["Ga", 0.831, 0.9999, 0.0583], ["Ga", 0.6656, 0.1651, 0.0571], ["Ga", 0.834, 0.5006, 0.0572], ["Ga", 0.0006, 0.8311, 0.059], ["Ga", 1.0, 0.3341, 0.0569], ["N", 0.0, 0.5, 0.0719], ["N", 0.1667, 0.8333, 0.0719], ["N", 0.0, 0.0, 0.0719], ["N", 0.1667, 0.3333, 0.0719], ["N", 0.3333, 0.6667, 0.0719], ["N", 0.3333, 0.1667, 0.0719], ["N", 0.5, 0.5, 0.0719], ["N", 0.6667, 0.8333, 0.0719], ["N", 0.5, 0.0, 0.0719], ["N", 0.6667, 0.3333, 0.0719], ["N", 0.8333, 0.6667, 0.0719], ["N", 0.8333, 0.1667, 0.0719], ["Ga", 0.0, 0.5, 0.1153], ["Ga", 0.1667, 0.8333, 0.1153], ["Ga", 0.0, 0.0, 0.1153], ["Ga", 0.1667, 0.3333, 0.1153], ["Ga", 0.3333, 0.6667, 0.1153], ["Ga", 0.3333, 0.1667, 0.1153], ["Ga", 0.5, 0.5, 0.1153], ["Ga", 0.6667, 0.8333, 0.1153], ["Ga", 0.5, 0.0, 0.1153], ["Ga", 0.6667, 0.3333, 0.1153], ["Ga", 0.8333, 0.6667, 0.1153], ["Ga", 0.8333, 0.1667, 0.1153], ["N", 0.1667, 0.6667, 0.1295], ["N", 0.3333, 1.0, 0.1295], ["N", 0.1667, 0.1667, 0.1295], ["N", 0.3333, 0.5, 0.1295], ["N", 0.5, 0.8333, 0.1295], ["N", 0.5, 0.3333, 0.1295], ["N", 0.6667, 0.6667, 0.1295], ["N", 0.8333, 1.0, 0.1295], ["N", 0.6667, 0.1667, 0.1295], ["N", 0.8333, 0.5, 0.1295], ["N", 0.0, 0.8333, 0.1295], ["N", 1.0, 0.3333, 0.1295], ["Ga", 0.1667, 0.6667, 0.1729], ["Ga", 0.3333, 1.0, 0.1729], ["Ga", 0.1667, 0.1667, 0.1729], ["Ga", 0.3333, 0.5, 0.1729], ["Ga", 0.5, 0.8333, 0.1729], ["Ga", 0.5, 0.3333, 0.1729], ["Ga", 0.6667, 0.6667, 0.1729], ["Ga", 0.8333, 1.0, 0.1729], ["Ga", 0.6667, 0.1667, 0.1729], ["Ga", 0.8333, 0.5, 0.1729], ["Ga", 0.0, 0.8333, 0.1729], ["Ga", 1.0, 0.3333, 0.1729], ["N", 0.0, 0.5, 0.1872], ["N", 0.1667, 0.8333, 0.1872], ["N", 0.0, 0.0, 0.1872], ["N", 0.1667, 0.3333, 0.1872], ["N", 0.3333, 0.6667, 0.1872], ["N", 0.3333, 0.1667, 0.1872], ["N", 0.5, 0.5, 0.1872], ["N", 0.6667, 0.8333, 0.1872], ["N", 0.5, 0.0, 0.1872], ["N", 0.6667, 0.3333, 0.1872], ["N", 0.8333, 0.6667, 0.1872], ["N", 0.8333, 0.1667, 0.1872], ["Ga", 0.0, 0.5, 0.2306], ["Ga", 0.1667, 0.8333, 0.2306], ["Ga", 0.0, 0.0, 0.2306], ["Ga", 0.1667, 0.3333, 0.2306], ["Ga", 0.3333, 0.6667, 0.2306], ["Ga", 0.3333, 0.1667, 0.2306], ["Ga", 0.5, 0.5, 0.2306], ["Ga", 0.6667, 0.8333, 0.2306], ["Ga", 0.5, 0.0, 0.2306], ["Ga", 0.6667, 0.3333, 0.2306], ["Ga", 0.8333, 0.6667, 0.2306], ["Ga", 0.8333, 0.1667, 0.2306], ["N", 0.1667, 0.6667, 0.2448], ["N", 0.3333, 1.0, 0.2448], ["N", 0.1667, 0.1667, 0.2448], ["N", 0.3333, 0.5, 0.2448], ["N", 0.5, 0.8333, 0.2448], ["N", 0.5, 0.3333, 0.2448], ["N", 0.6667, 0.6667, 0.2448], ["N", 0.8333, 1.0, 0.2448], ["N", 0.6667, 0.1667, 0.2448], ["N", 0.8333, 0.5, 0.2448], ["N", 0.0, 0.8333, 0.2448], ["N", 1.0, 0.3333, 0.2448], ["H", 0.3333, 1.0, 0.2674], ["H", 0.1667, 0.1667, 0.2674], ["H", 0.3333, 0.5, 0.2674], ["H", 0.5, 0.8333, 0.2674], ["H", 0.6667, 0.6667, 0.2674], ["H", 0.6667, 0.1667, 0.2674], ["H", 0.8333, 0.5, 0.2674], ["H", 0.0, 0.8333, 0.2674], ["H", 1.0, 0.3333, 0.2674], ["O", 0.7017, 0.3244, 0.9605], ["O", 0.5634, 0.7251, 0.9049], ["O", 0.8363, 0.5441, 0.8308], ["Dy", 0.0414, 0.4441, 0.7521], ["Hf", 0.6291, 0.8353, 0.752], ["Hf", 0.3084, 0.4838, 0.6902], ["O", 0.1933, 0.6355, 0.8429], ["O", 0.6536, 0.2573, 0.7164], ["Dy", 0.3184, 0.4671, 0.9356], ["Dy", 0.076, 0.4531, 0.8716], ["Hf", 0.8266, 0.3425, 0.6885], ["O", 0.7497, 0.0042, 0.7763], ["O", 0.3343, 0.6516, 0.958], ["O", 0.3801, 0.5143, 0.8261], ["O", 0.8932, 0.2451, 0.7212], ["O", 0.7413, 0.3192, 0.9007], ["O", 0.1805, 0.0772, 0.9102], ["O", 0.3413, 0.6665, 0.6646], ["O", 0.8462, 0.9104, 0.9094], ["Hf", 0.2182, 0.1659, 0.7496], ["Dy", 0.7064, 0.9088, 0.8668], ["O", 0.6772, 0.5207, 0.7714], ["O", 0.8142, 0.6715, 0.6641], ["Dy", 0.7112, 0.1593, 0.7496], ["Dy", 0.0442, 0.6667, 0.8124], ["Dy", 0.8782, 0.6646, 0.7438], ["O", 0.8382, 0.1863, 0.6642], ["O", 0.5264, 0.5145, 0.9575], ["O", 0.4524, 0.8277, 0.7666], ["O", 0.6481, 0.8332, 0.9598], ["O", 0.4222, 0.0501, 0.8524], ["O", 0.4643, 0.1485, 0.9074], ["Hf", 0.286, 0.8452, 0.8555], ["Hf", 0.508, 0.5023, 0.7509], ["Dy", 0.4934, 0.2844, 0.6939], ["O", 0.5548, 0.6682, 0.7811], ["O", 0.9286, 0.5194, 0.717], ["O", 0.3184, 0.0928, 0.7218], ["Hf", 0.1557, 0.9892, 0.6895], ["Dy", 0.0087, 0.1192, 0.9264], ["O", 0.4507, 0.9782, 0.9587], ["O", 0.1512, 0.8531, 0.9587], ["O", 0.2836, 0.8518, 0.9025], ["O", 0.1547, 0.8259, 0.6633], ["O", 0.6333, 0.5067, 0.7159], ["Hf", 0.1161, 0.6659, 0.6939], ["O", 0.3143, 0.8089, 0.7117], ["O", 0.6149, 0.0019, 0.8961], ["O", 0.9814, 0.2803, 0.9066], ["Hf", 0.377, 0.6937, 0.8046], ["O", 0.9874, 0.5037, 0.956], ["O", 0.7369, 0.1258, 0.8434], ["O", 0.3568, 0.3406, 0.7754], ["O", 0.684, 0.6412, 0.8589], ["Hf", 0.7617, 0.5086, 0.8718], ["O", 0.1747, 0.5237, 0.7123], ["Dy", 0.8766, 0.0521, 0.6959], ["O", 0.6556, 0.8322, 0.6665], ["O", 0.0756, 0.8093, 0.7173], ["O", 0.1199, 0.8553, 0.8443], ["Hf", 0.7159, 0.7384, 0.9317], ["Hf", 0.3026, 0.017, 0.933], ["O", 0.8571, 0.7269, 0.9613], ["O", 0.2183, 0.5133, 0.7842], ["Dy", 0.5614, 0.3555, 0.9304], ["O", 0.9646, 0.5613, 0.8889], ["O", 0.6731, 0.3388, 0.6623], ["O", 0.3479, 0.3601, 0.7193], ["Hf", 0.8573, 0.3182, 0.9349], ["Hf", 0.2202, 0.3443, 0.8083], ["O", 0.494, 0.7851, 0.8434], ["O", 0.18, 0.3451, 0.6632], ["O", 0.9263, 0.7729, 0.7912], ["O", 0.2873, 0.8197, 0.8057], ["Dy", 0.0671, 0.987, 0.814], ["O", 0.0703, 0.1738, 0.7829], ["O", 0.4113, 0.3885, 0.9002], ["O", 0.8713, 0.9774, 0.8308], ["O", 0.0445, 0.3139, 0.832], ["O", 0.1525, 0.2893, 0.959], ["O", 0.0693, 0.0804, 0.7184], ["O", 0.0008, 0.9949, 0.6644], ["Dy", 0.4561, 0.5705, 0.8699], ["O", 0.4966, 0.9923, 0.6625], ["O", 0.3143, 0.1411, 0.6637], ["O", 0.3696, 0.1888, 0.9599], ["Dy", 0.7231, 0.6489, 0.8106], ["O", 0.6449, 0.9678, 0.718], ["Hf", 0.8757, 0.1507, 0.8108], ["Dy", 0.263, 0.8648, 0.7562], ["Dy", 0.9917, 0.6775, 0.9302], ["O", 0.8498, 0.1603, 0.9582], ["O", 0.2678, 0.5354, 0.8951], ["Dy", 0.345, 0.198, 0.872], ["O", 0.4922, 0.5078, 0.6653], ["O", 0.9945, 0.5072, 0.6632], ["O", 0.2025, 0.0138, 0.7754], ["O", 0.7482, 0.5774, 0.9145], ["O", 0.0669, 0.6516, 0.7648], ["O", 0.7747, 0.7988, 0.7254], ["O", 0.5832, 0.333, 0.8623], ["Dy", 0.4641, 0.8341, 0.9278], ["Hf", 0.6102, 0.1531, 0.8728], ["O", 0.8651, 0.2912, 0.7821], ["Hf", 0.4828, 0.8502, 0.688], ["Hf", 0.669, 0.6676, 0.6885], ["O", 0.4947, 0.6552, 0.7187], ["O", 0.2227, 0.1957, 0.8348]]}, "definitions": "The barrier for holes is the channel's valence edge less the insulator's, and that for electrons is the insulator's conduction edge less the channel's. By our own rule, the glass's valence edge passes over one filled level for every 20 anions, which in oxides usually puts it 0.2 to 0.7 eV under the highest, and with nitrogen can put it further. Its conduction edge passes over up to as many empty levels that are spread over fewer than ten atoms.", "run_times": ["r²SCAN and HSE06 on the channel's crystal in our DFT code (4 atoms): 11 s on 16 vCPUs (Intel Xeon).", "melt, quench and vibrations of the glass with PET-MAD, 6 runs (99 atoms): 1,688 to 2,262 s each on 4 vCPUs (AMD EPYC).", "r²SCAN relaxation of the glass in our DFT code, 6 runs (99 atoms): 169 to 679 s each on 16 vCPUs (Intel Xeon).", "levels of the glass in our DFT code, once with HSE06 and twice with dielectric-dependent PBE0, 6 runs (99 atoms): 521 to 1,152 s each on 16 vCPUs (Intel Xeon).", "melt and quench of the insulator on the channel with PET-MAD, 10 runs (276 atoms): 483 to 1,301 s each on 16 vCPUs (AMD EPYC, Intel Xeon).", "r²SCAN relaxation of the stack in our DFT code, 10 runs (366 atoms): 375 to 997 s each on 16 vCPUs (Intel Xeon)."]}